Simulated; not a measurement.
{"material": "Pd₅B₂ on ZnO(000-1)", "family": "contacts to zinc oxide and gallium oxide", "design": {"semiconductor": "ZnO", "face": "(000-1)", "contact": "Pd5B2"}, "name": "Pd₅B₂ on ZnO(000-1)", "semiconductor": "ZnO", "semiconductor_face": "(000-1)", "contact": "Pd5B2", "contact_structure": "relaxed from COD 1525620", "contact_space_group": "C2/c", "spin": "none, so any magnetic order is left out", "terminating_element": null, "segregated_element": null, "method": "Periodic cells of alternating semiconductor and contact, each with two interfaces and its own orientation of the contact, which takes the strain. The learned potential PET-MAD chose each cell's endings and arrangement. Our DFT code then relaxed all but the semiconductor's middle in r²SCAN (PAW, 480 eV). A barrier joins r²SCAN's Fermi level to the bulk's HSE06 band edges through the electrostatic potential in that middle, with spin–orbit coupling in the valence edge. It is the named face's, and the interface energy is the mean of that face's and the opposite one's. The interface energy is against the bulk semiconductor and the strained contact, whose strain energy is the learned potential's, at the chemical potentials given, which are in the middle of any range that is left free, and against the pure element for any added atoms. That with no reservoir has each cell at the potentials that favour it least, of those that the two crystals allow. A relaxation has settled once its forces are under 0.12 eV/Å and the next step promises under 0.03 eV, or once they are under 0.35 eV/Å and two steps have gained under 0.03 eV.", "check_against_measurements": {"summary": "This method failed its comparison with measurements on such contacts. Against published electron barriers of 28 contacts on ZnO and β-Ga₂O₃, it was 0.57 eV off (root mean square), and 0.28 eV too low on average. The difference between two contacts was 0.75 eV off, which is worse than the 0.25 eV of predicting none, as it makes barriers vary with the metal far more than measured ones do. Compounds and interface energies are unchecked. That comparison came before the search was made to favour stoichiometric faces, and a rerun of most of its cases was still worse than predicting none. The calculated gaps of ZnO and β-Ga₂O₃ are only 2.50 and 4.19 eV, against a measured 3.35 (as quoted in Allen's thesis, University of Canterbury, 2008) and 4.88 (as quoted by Mock et al., Physical Review B 96, 245205, 2017), so hole barriers are probably too low. So these values are this method's, and aren't known to be a real contact's.", "properties": {}}, "notes": ["on this polar face the barrier is rough, as the potential's slope in the semiconductor's middle is followed in a straight line to the face", "every interface is clean and at 0 K; the search lets the outer 3 to 4 Å of each crystal mix, which for a reactive metal can take up most or all of the contact, as that may be only 11 Å thick", "the search is short and can miss the lowest arrangement, and the barriers have no image lowering or band bending", "the k-mesh is shifted to leave out the zone's centre, so states at a band's very edge aren't sampled; a negative barrier means that the Fermi level lies in the band, and its size is rough", "VASP supplied the band edges' small steps from the k-mesh to the true extrema, and the spin–orbit shift", "in choosing the cells, any more or less O than a stoichiometric face has was priced at whichever end of the semiconductor's range of chemical potentials favours it least", "the search could add or remove outer atoms, so the element that meets the contact needn't be the one that usually ends this face"], "caution": "Some of these results are doubtful; see the notes after them.", "electron_barrier_eV": 0.17, "hole_barrier_eV": 2.33, "hse06_band_gap_eV": 2.5, "interface_energy_J_per_m2": 1.19, "interface_energy_with_no_reservoir_J_per_m2": 1.25, "values_are": "means over the cells", "cells_without_a_result": 0, "barrier_standard_error_eV": 0.41, "barrier_standard_error_is": "from these cells' scatter", "chemical_potentials_against_the_elements_eV": {"Zn": -1.64, "O": -1.64, "Pd": -0.19, "B": -0.47}, "cells": [{"contact_face": "(100)", "contact_strains_percent": [2.2, -2.2], "area_angstrom2": 54.5, "formula": "B22O54Pd53Zn54", "electron_barrier_eV": 0.58, "hole_barrier_eV": 1.92, "interface_energy_J_per_m2": 1.14, "rough_electron_barrier_at_the_opposite_face_eV": 0.06, "k_mesh": [6, 4, 1], "largest_force_eV_per_angstrom": 0.095, "relaxation_settled": true, "thickest_mixed_layer_angstrom": 0.0, "contact_atoms": 75, "contact_atoms_over_3.6_angstrom_from_the_semiconductors": 55, "structure_from_the_learned_potential": {"lattice_angstrom": [[4.858, 2.805, 0.0], [-4.858, 8.415, 0.0], [-3.178, 3.166, 41.158]], "species": ["Pd", "Pd", "Pd", "Pd", "B", "B", "B", "B", "Pd", "Pd", "Pd", "Pd", "Pd", "Pd", "Pd", "Pd", "B", "Zn", "Zn", "Zn", "Zn", "Zn", "O", "O", "O", "O", "O", "Zn", "O", "Zn", "Zn", "Zn", "Zn", "Zn", "O", "Zn", "O", "O", "O", "O", "O", "Zn", "Zn", "Zn", "Zn", "Zn", "Zn", "O", "O", "O", "O", "O", "O", "Zn", "Zn", "Zn", "Zn", "Zn", "Zn", "O", "O", "O", "O", "O", "O", "Zn", "Zn", "Zn", "Zn", "Zn", "Zn", "O", "O", "O", "O", "O", "O", "Zn", "Zn", "Zn", "Zn", "Zn", "Zn", "O", "O", "O", "O", "O", "O", "Zn", "Zn", "Zn", "Zn", "Zn", "Zn", "O", "O", "O", "O", "O", "O", "Zn", "Zn", "Zn", "Zn", "Zn", "Zn", "O", "O", "O", "O", "O", "O", "O", "Zn", "Zn", "Zn", "Zn", "Zn", "Zn", "O", "O", "O", "O", "O", "Pd", "B", "Pd", "Pd", "Pd", "Pd", "B", "Pd", "B", "B", "Pd", "Pd", "Pd", "B", "Pd", "Pd", "Pd", "Pd", "Pd", "Pd", "Pd", "Pd", "B", "B", "B", "B", "Pd", "Pd", "Pd", "Pd", "Pd", "Pd", "Pd", "Pd", "B", "B", "B", "B", "Pd", "Pd", "Pd", "Pd", "Pd", "Pd", "Pd", "Pd", "Pd", "Pd", "Pd", "Pd", "B", "B", "B", "B", "Pd", "Pd", "Pd", "Pd"], "cartesian_positions_angstrom": [[-0.156, 5.054, -15.513], [-0.066, 10.635, -15.487], [2.32, 0.872, -15.516], [2.304, 6.393, -15.532], [-0.749, 3.235, -14.521], [-3.066, 7.482, -14.46], [0.484, 6.839, -14.496], [2.955, 2.582, -14.453], [1.091, 2.954, -13.459], [1.153, 8.542, -13.49], [3.597, 4.315, -13.463], [-1.262, 7.145, -13.391], [-1.346, 4.373, -12.889], [-3.584, 8.669, -12.923], [-1.12, 9.983, -12.88], [1.196, 5.613, -12.961], [0.241, 3.989, -11.637], [2.009, 2.523, -11.043], [2.934, 5.464, -10.978], [1.645, 8.483, -10.914], [-1.703, 8.415, -10.874], [-0.015, 11.184, -10.72], [0.187, 3.672, -10.349], [-0.028, 9.286, -10.123], [3.243, 3.754, -10.101], [-1.704, 6.613, -10.046], [-3.272, 9.322, -10.041], [-0.085, 6.208, -10.942], [1.628, 6.644, -10.066], [-0.008, 9.332, -8.137], [3.24, 3.747, -8.124], [1.616, 0.933, -8.073], [-1.64, 6.558, -8.076], [1.625, 6.573, -8.108], [0.004, 5.6, -7.549], [0.024, 3.748, -8.128], [-0.015, 11.209, -7.514], [1.615, 2.823, -7.524], [-1.592, 2.828, -7.557], [-1.621, 8.424, -7.479], [1.608, 8.426, -7.482], [-3.242, 5.613, -5.503], [-1.619, 8.42, -5.501], [-1.615, 2.81, -5.544], [0.002, 5.608, -5.538], [-0.006, -0.001, -5.527], [1.618, 2.812, -5.523], [0.0, 9.358, -4.902], [1.612, 0.944, -4.915], [1.622, 6.538, -4.922], [-1.61, 6.543, -4.912], [3.236, 3.751, -4.921], [-0.004, 3.743, -4.921], [0.0, 9.35, -2.929], [1.619, 0.935, -2.929], [1.619, 6.545, -2.929], [-1.619, 6.545, -2.929], [3.239, 3.74, -2.929], [0.0, 3.74, -2.929], [-3.239, 5.61, -2.296], [-1.619, 8.415, -2.296], [-1.619, 2.805, -2.296], [0.0, 5.61, -2.296], [0.0, 0.0, -2.296], [1.619, 2.805, -2.296], [-3.239, 5.61, -0.316], [-1.619, 8.415, -0.316], [-1.619, 2.805, -0.316], [0.0, 5.61, -0.316], [0.0, 0.0, -0.316], [1.619, 2.805, -0.316], [0.0, 9.35, 0.316], [1.619, 0.935, 0.316], [1.619, 6.545, 0.316], [-1.619, 6.545, 0.316], [3.239, 3.74, 0.316], [0.0, 3.74, 0.316], [0.0, 9.35, 2.296], [1.619, 0.935, 2.296], [1.619, 6.545, 2.296], [-1.619, 6.545, 2.296], [3.239, 3.74, 2.296], [0.0, 3.74, 2.296], [-3.239, 5.61, 2.929], [-1.619, 8.415, 2.929], [-1.619, 2.805, 2.929], [0.0, 5.61, 2.929], [0.0, 0.0, 2.929], [1.619, 2.805, 2.929], [-3.236, 5.6, 4.897], [-1.62, 8.401, 4.897], [-1.623, 2.799, 4.916], [0.0, 5.611, 4.897], [-0.017, -0.004, 4.906], [1.618, 2.812, 4.907], [0.002, 9.334, 5.526], [1.62, 0.929, 5.499], [1.609, 6.546, 5.558], [-1.621, 6.534, 5.554], [3.235, 3.74, 5.553], [-0.004, 3.752, 5.538], [-3.244, 9.339, 7.458], [-1.621, 6.517, 7.516], [0.014, 9.322, 7.487], [-0.005, 3.767, 7.51], [1.602, 6.545, 7.528], [3.231, 3.732, 7.551], [-4.839, 8.381, 8.078], [-1.624, 2.829, 8.104], [1.586, 2.778, 8.104], [-1.619, 8.391, 8.129], [-3.229, 5.611, 8.207], [-0.016, 5.633, 8.248], [3.226, 3.701, 10.348], [0.043, 11.168, 10.058], [-1.577, 2.82, 10.082], [1.557, 2.717, 10.092], [-1.648, 8.538, 10.058], [1.537, 8.368, 10.164], [0.116, 5.585, 10.213], [-0.03, 9.324, 10.721], [0.014, 3.741, 10.734], [-3.264, 9.295, 10.746], [1.691, 6.556, 10.766], [-1.689, 6.601, 11.043], [3.173, 3.585, 12.439], [-1.861, 6.895, 12.345], [2.32, 6.211, 12.852], [0.355, 3.983, 12.878], [-0.349, 9.444, 12.911], [-3.015, 8.671, 12.91], [4.762, 2.974, 13.528], [-0.232, 6.667, 13.759], [2.084, 4.537, 14.091], [-1.23, 4.547, 14.06], [-2.789, 5.946, 14.051], [-0.501, 1.857, 14.614], [2.293, 2.543, 14.725], [0.011, 8.45, 14.728], [2.395, 6.289, 15.54], [0.116, 10.456, 15.458], [-1.99, 8.378, 15.48], [0.333, 4.414, 15.532], [-1.482, 5.926, 16.908], [0.97, 1.665, 16.996], [0.576, 8.076, 16.737], [2.949, 3.914, 17.055], [0.66, 5.995, 17.203], [-1.72, 10.193, 16.774], [-3.15, 7.215, 17.044], [-0.753, 2.936, 16.917], [-0.03, 10.507, 18.162], [2.452, 6.358, 18.243], [-1.991, 8.502, 18.218], [0.38, 4.182, 18.237], [-2.939, 6.053, 19.385], [-0.531, 1.781, 19.47], [-0.109, 6.761, 19.37], [2.287, 2.548, 19.485], [-1.758, 7.313, 20.718], [0.665, 3.106, 20.768], [4.006, 2.924, 20.815], [1.562, 7.169, 20.693], [-0.671, 9.216, 20.595], [1.73, 5.029, 20.619], [-3.522, 8.508, 20.586], [-1.098, 4.318, 20.614], [-2.683, 5.95, 22.168], [-0.217, 1.746, 22.224], [2.371, 2.863, 22.242], [-0.067, 7.03, 22.164], [-2.217, 8.627, 23.013], [0.218, 4.438, 23.031], [0.054, 10.306, 23.022], [2.497, 6.107, 23.038], [-0.311, 8.4, 23.798], [2.103, 4.24, 23.876], [0.828, 0.83, 23.853], [-1.598, 5.074, 23.82], [-1.003, 1.104, 24.942], [-3.429, 5.324, 24.901], [1.411, 2.51, 24.938], [-0.992, 6.712, 24.945]]}, "structure_relaxed_in_r2scan": {"lattice_angstrom": [[4.858, 2.805, 0.0], [-4.858, 8.415, 0.0], [-3.132, 3.175, 41.123]], "species": ["Pd", "Pd", "Pd", "Pd", "B", "B", "B", "B", "Pd", "Pd", "Pd", "Pd", "Pd", "Pd", "Pd", "Pd", "B", "Zn", "Zn", "Zn", "Zn", "Zn", "O", "O", "O", "O", "O", "Zn", "O", "Zn", "Zn", "Zn", "Zn", "Zn", "O", "Zn", "O", "O", "O", "O", "O", "Zn", "Zn", "Zn", "Zn", "Zn", "Zn", "O", "O", "O", "O", "O", "O", "Zn", "Zn", "Zn", "Zn", "Zn", "Zn", "O", "O", "O", "O", "O", "O", "Zn", "Zn", "Zn", "Zn", "Zn", "Zn", "O", "O", "O", "O", "O", "O", "Zn", "Zn", "Zn", "Zn", "Zn", "Zn", "O", "O", "O", "O", "O", "O", "Zn", "Zn", "Zn", "Zn", "Zn", "Zn", "O", "O", "O", "O", "O", "O", "Zn", "Zn", "Zn", "Zn", "Zn", "Zn", "O", "O", "O", "O", "O", "O", "O", "Zn", "Zn", "Zn", "Zn", "Zn", "Zn", "O", "O", "O", "O", "O", "Pd", "B", "Pd", "Pd", "Pd", "Pd", "B", "Pd", "B", "B", "Pd", "Pd", "Pd", "B", "Pd", "Pd", "Pd", "Pd", "Pd", "Pd", "Pd", "Pd", "B", "B", "B", "B", "Pd", "Pd", "Pd", "Pd", "Pd", "Pd", "Pd", "Pd", "B", "B", "B", "B", "Pd", "Pd", "Pd", "Pd", "Pd", "Pd", "Pd", "Pd", "Pd", "Pd", "Pd", "Pd", "B", "B", "B", "B", "Pd", "Pd", "Pd", "Pd"], "cartesian_positions_angstrom": [[-0.149, 5.033, -15.475], [-0.062, 10.611, -15.439], [2.324, 0.851, -15.459], [2.308, 6.379, -15.485], [-0.736, 3.223, -14.511], [-3.08, 7.463, -14.435], [0.484, 6.807, -14.481], [2.962, 2.57, -14.432], [1.095, 2.932, -13.451], [1.154, 8.513, -13.494], [3.614, 4.291, -13.464], [-1.26, 7.12, -13.407], [-1.353, 4.369, -12.864], [-3.538, 8.665, -12.886], [-1.075, 9.978, -12.86], [1.21, 5.56, -12.958], [0.224, 3.962, -11.627], [2.051, 2.517, -11.076], [2.903, 5.45, -11.006], [1.643, 8.492, -10.938], [-1.707, 8.408, -10.896], [-0.005, 11.191, -10.737], [0.198, 3.692, -10.33], [-0.035, 9.288, -10.121], [3.251, 3.757, -10.097], [-1.706, 6.614, -10.046], [-3.269, 9.335, -10.046], [-0.094, 6.254, -11.0], [1.613, 6.647, -10.076], [-0.009, 9.332, -8.156], [3.237, 3.752, -8.139], [1.616, 0.938, -8.093], [-1.643, 6.561, -8.095], [1.618, 6.578, -8.136], [0.0, 5.596, -7.545], [0.021, 3.754, -8.193], [-0.015, 11.212, -7.508], [1.603, 2.831, -7.524], [-1.589, 2.837, -7.557], [-1.624, 8.428, -7.469], [1.604, 8.427, -7.469], [-3.242, 5.614, -5.508], [-1.618, 8.423, -5.506], [-1.611, 2.816, -5.562], [0.003, 5.607, -5.553], [-0.005, 0.002, -5.535], [1.615, 2.817, -5.538], [0.001, 9.361, -4.892], [1.612, 0.948, -4.907], [1.622, 6.537, -4.914], [-1.608, 6.544, -4.904], [3.235, 3.754, -4.916], [-0.003, 3.746, -4.909], [0.0, 9.35, -2.929], [1.619, 0.935, -2.929], [1.619, 6.545, -2.929], [-1.619, 6.545, -2.929], [3.239, 3.74, -2.929], [0.0, 3.74, -2.929], [-3.239, 5.61, -2.296], [-1.619, 8.415, -2.296], [-1.619, 2.805, -2.296], [0.0, 5.61, -2.296], [0.0, 0.0, -2.296], [1.619, 2.805, -2.296], [-3.239, 5.61, -0.316], [-1.619, 8.415, -0.316], [-1.619, 2.805, -0.316], [0.0, 5.61, -0.316], [0.0, 0.0, -0.316], [1.619, 2.805, -0.316], [0.0, 9.35, 0.316], [1.619, 0.935, 0.316], [1.619, 6.545, 0.316], [-1.619, 6.545, 0.316], [3.239, 3.74, 0.316], [0.0, 3.74, 0.316], [0.0, 9.35, 2.296], [1.619, 0.935, 2.296], [1.619, 6.545, 2.296], [-1.619, 6.545, 2.296], [3.239, 3.74, 2.296], [0.0, 3.74, 2.296], [-3.239, 5.61, 2.929], [-1.619, 8.415, 2.929], [-1.619, 2.805, 2.929], [0.0, 5.61, 2.929], [0.0, 0.0, 2.929], [1.619, 2.805, 2.929], [-3.24, 5.613, 4.903], [-1.622, 8.412, 4.904], [-1.629, 2.811, 4.927], [-0.004, 5.626, 4.902], [-0.022, 0.003, 4.916], [1.614, 2.822, 4.914], [-0.002, 9.341, 5.525], [1.617, 0.937, 5.486], [1.602, 6.56, 5.552], [-1.626, 6.544, 5.548], [3.229, 3.75, 5.543], [-0.008, 3.766, 5.523], [-3.258, 9.355, 7.456], [-1.641, 6.538, 7.522], [-0.001, 9.333, 7.503], [-0.014, 3.799, 7.506], [1.582, 6.579, 7.536], [3.216, 3.751, 7.56], [-4.853, 8.397, 8.053], [-1.637, 2.857, 8.062], [1.566, 2.794, 8.075], [-1.64, 8.41, 8.123], [-3.241, 5.636, 8.218], [-0.032, 5.659, 8.236], [3.197, 3.748, 10.276], [0.019, 11.196, 10.052], [-1.601, 2.871, 10.05], [1.524, 2.743, 10.082], [-1.696, 8.57, 10.068], [1.511, 8.419, 10.204], [0.081, 5.632, 10.225], [-0.074, 9.361, 10.696], [-0.012, 3.781, 10.703], [-3.308, 9.334, 10.739], [1.668, 6.589, 10.738], [-1.713, 6.652, 11.075], [3.134, 3.641, 12.366], [-1.847, 6.969, 12.383], [2.302, 6.243, 12.856], [0.35, 3.962, 12.882], [-0.464, 9.265, 12.943], [-3.19, 8.614, 13.01], [4.532, 2.814, 13.551], [-0.232, 6.601, 13.81], [2.086, 4.549, 14.081], [-1.232, 4.545, 14.074], [-2.803, 5.958, 14.085], [-0.437, 1.801, 14.548], [2.376, 2.543, 14.65], [0.026, 8.405, 14.776], [2.45, 6.237, 15.538], [0.145, 10.411, 15.503], [-1.979, 8.385, 15.496], [0.35, 4.377, 15.538], [-1.486, 5.899, 16.933], [0.985, 1.648, 16.943], [0.566, 8.023, 16.789], [2.958, 3.862, 17.046], [0.684, 5.946, 17.18], [-1.678, 10.167, 16.849], [-3.13, 7.212, 17.046], [-0.748, 2.905, 16.983], [0.015, 10.501, 18.198], [2.466, 6.334, 18.244], [-1.964, 8.493, 18.224], [0.408, 4.173, 18.244], [-2.893, 6.043, 19.395], [-0.482, 1.774, 19.455], [-0.082, 6.758, 19.384], [2.325, 2.54, 19.467], [-1.709, 7.308, 20.73], [0.713, 3.101, 20.763], [4.046, 2.925, 20.785], [1.608, 7.165, 20.685], [-0.607, 9.216, 20.606], [1.803, 5.026, 20.614], [-3.459, 8.528, 20.593], [-1.033, 4.332, 20.612], [-2.642, 5.93, 22.16], [-0.201, 1.725, 22.203], [2.392, 2.84, 22.212], [-0.029, 7.013, 22.166], [-2.188, 8.603, 23.026], [0.245, 4.413, 23.045], [0.084, 10.289, 23.035], [2.514, 6.088, 23.056], [-0.277, 8.394, 23.81], [2.155, 4.217, 23.864], [0.868, 0.83, 23.84], [-1.556, 5.051, 23.834], [-0.949, 1.11, 24.917], [-3.387, 5.318, 24.879], [1.472, 2.5, 24.912], [-0.94, 6.695, 24.923]]}}, {"contact_face": "(310)", "contact_strains_percent": [5.2, -3.7], "area_angstrom2": 54.5, "formula": "B14O54Pd37Zn54", "electron_barrier_eV": -0.24, "hole_barrier_eV": 2.74, "interface_energy_J_per_m2": 1.24, "rough_electron_barrier_at_the_opposite_face_eV": 0.31, "k_mesh": [6, 4, 1], "largest_force_eV_per_angstrom": 0.1, "relaxation_settled": true, "thickest_mixed_layer_angstrom": 0.0, "contact_atoms": 51, "contact_atoms_over_3.6_angstrom_from_the_semiconductors": 32, "structure_from_the_learned_potential": {"lattice_angstrom": [[4.858, 2.805, 0.0], [-4.858, 8.415, 0.0], [-2.623, 1.349, 35.892]], "species": ["B", "Pd", "Pd", "Pd", "B", "B", "Pd", "Pd", "Pd", "B", "Pd", "Pd", "Pd", "Pd", "Pd", "Zn", "Zn", "Zn", "Zn", "Zn", "O", "O", "O", "O", "O", "O", "Zn", "Zn", "Zn", "Zn", "Zn", "Zn", "Zn", "O", "O", "O", "O", "O", "O", "Zn", "Zn", "Zn", "Zn", "Zn", "Zn", "O", "O", "O", "O", "O", "O", "Zn", "Zn", "Zn", "Zn", "Zn", "Zn", "O", "O", "O", "O", "O", "O", "Zn", "Zn", "Zn", "Zn", "Zn", "Zn", "O", "O", "O", "O", "O", "O", "Zn", "Zn", "Zn", "Zn", "Zn", "Zn", "O", "O", "O", "O", "O", "O", "Zn", "Zn", "Zn", "Zn", "Zn", "Zn", "O", "O", "O", "O", "O", "O", "Zn", "Zn", "Zn", "Zn", "Zn", "Zn", "O", "O", "O", "O", "O", "O", "Zn", "Zn", "Zn", "Zn", "Zn", "O", "O", "O", "O", "O", "O", "Zn", "B", "B", "Pd", "Pd", "Pd", "Pd", "Pd", "Pd", "Pd", "B", "Pd", "B", "B", "Pd", "Pd", "Pd", "Pd", "B", "Pd", "Pd", "Pd", "Pd", "B", "Pd", "Pd", "Pd", "B", "B", "Pd", "Pd", "Pd", "B", "Pd", "Pd", "Pd", "Pd"], "cartesian_positions_angstrom": [[-2.807, 8.862, -15.496], [3.473, 4.372, -15.271], [-0.624, 4.735, -15.172], [1.257, 2.532, -14.825], [1.514, 4.811, -14.563], [0.387, 8.78, -14.302], [-4.327, 8.135, -14.278], [-1.602, 9.196, -13.715], [-2.569, 6.055, -13.511], [-0.4, 2.303, -13.49], [0.052, 7.05, -13.18], [2.691, 6.145, -13.214], [0.552, 4.254, -12.779], [3.228, 3.414, -12.729], [1.028, 1.498, -12.314], [-1.591, 8.356, -11.063], [1.606, 8.324, -11.027], [-1.586, 2.809, -10.752], [-0.027, 5.722, -10.76], [-0.034, 11.131, -10.66], [0.001, 9.263, -10.225], [-1.707, 6.559, -10.213], [-3.169, 9.33, -10.144], [-0.026, 3.829, -10.042], [1.646, 6.552, -10.101], [3.334, 3.803, -9.927], [1.678, 2.968, -10.431], [0.009, 9.306, -8.219], [-1.648, 6.561, -8.22], [1.62, 6.565, -8.128], [-3.216, 9.327, -8.125], [-0.032, 3.784, -8.044], [3.275, 3.76, -7.951], [1.605, 2.797, -7.524], [0.038, 11.172, -7.524], [-0.024, 5.664, -7.52], [-1.6, 8.412, -7.54], [3.224, 5.641, -7.451], [-3.233, 5.628, -7.532], [-3.239, 5.621, -5.55], [-1.611, 8.409, -5.551], [-1.627, 2.822, -5.47], [-0.012, 5.637, -5.533], [0.019, -0.024, -5.525], [1.615, 2.797, -5.517], [-0.003, 9.339, -4.909], [1.627, 0.931, -4.918], [1.607, 6.562, -4.906], [-1.63, 6.552, -4.909], [3.25, 3.733, -4.924], [0.011, 3.76, -4.913], [0.0, 9.35, -2.929], [1.619, 0.935, -2.929], [1.619, 6.545, -2.929], [-1.619, 6.545, -2.929], [3.239, 3.74, -2.929], [0.0, 3.74, -2.929], [-3.239, 5.61, -2.296], [-1.619, 8.415, -2.296], [-1.619, 2.805, -2.296], [0.0, 5.61, -2.296], [0.0, 0.0, -2.296], [1.619, 2.805, -2.296], [-3.239, 5.61, -0.316], [-1.619, 8.415, -0.316], [-1.619, 2.805, -0.316], [0.0, 5.61, -0.316], [0.0, 0.0, -0.316], [1.619, 2.805, -0.316], [0.0, 9.35, 0.316], [1.619, 0.935, 0.316], [1.619, 6.545, 0.316], [-1.619, 6.545, 0.316], [3.239, 3.74, 0.316], [0.0, 3.74, 0.316], [0.0, 9.35, 2.296], [1.619, 0.935, 2.296], [1.619, 6.545, 2.296], [-1.619, 6.545, 2.296], [3.239, 3.74, 2.296], [0.0, 3.74, 2.296], [-3.239, 5.61, 2.929], [-1.619, 8.415, 2.929], [-1.619, 2.805, 2.929], [0.0, 5.61, 2.929], [0.0, 0.0, 2.929], [1.619, 2.805, 2.929], [-3.235, 5.606, 4.899], [-1.622, 8.406, 4.896], [-1.616, 2.806, 4.893], [-0.001, 5.605, 4.892], [-0.005, -0.012, 4.895], [1.608, 2.803, 4.902], [0.0, 9.339, 5.542], [1.614, 0.928, 5.53], [1.618, 6.538, 5.546], [-1.615, 6.537, 5.552], [3.236, 3.742, 5.529], [-0.008, 3.745, 5.566], [3.235, 3.74, 7.484], [-0.014, 9.31, 7.506], [1.608, 6.527, 7.498], [-3.24, 9.321, 7.491], [-1.596, 6.542, 7.516], [-0.012, 3.772, 7.531], [0.017, 5.629, 8.242], [1.617, 2.8, 8.097], [-3.221, 5.584, 8.15], [-0.025, 11.201, 8.132], [-1.633, 8.401, 8.16], [3.222, 5.601, 8.19], [1.513, 2.693, 10.03], [-3.173, 5.715, 10.085], [0.069, 11.053, 10.066], [-1.559, 2.851, 10.121], [-1.65, 8.406, 10.166], [0.03, 3.763, 10.632], [1.557, 0.897, 10.67], [0.017, 9.238, 10.694], [-1.619, 6.563, 10.816], [3.156, 3.763, 10.781], [1.723, 6.574, 11.012], [-0.058, 5.637, 10.226], [3.215, 3.473, 12.108], [1.724, 6.78, 12.352], [0.388, 3.381, 12.744], [0.397, 0.39, 12.767], [0.276, 8.641, 12.912], [2.75, 1.698, 12.946], [-2.056, 7.089, 12.989], [0.422, 6.008, 13.787], [-1.87, 4.366, 13.897], [-3.784, 7.349, 14.128], [2.689, 4.294, 14.022], [-0.717, 7.71, 14.53], [0.588, 4.082, 14.673], [0.523, 2.005, 14.967], [-0.623, 10.634, 15.196], [-2.521, 8.464, 15.333], [1.139, 8.46, 15.537], [3.637, 4.355, 16.031], [-0.904, 6.448, 16.221], [1.814, 5.564, 16.281], [-0.454, 3.803, 16.64], [2.238, 2.903, 16.974], [-2.28, 4.925, 16.945], [-0.877, 9.084, 17.485], [0.117, 0.883, 17.519], [-3.015, 7.23, 17.93], [-2.766, 9.554, 18.253], [0.834, 5.007, 18.231], [1.052, 7.249, 18.296], [2.931, 5.067, 18.785], [-1.168, 5.344, 18.777], [0.336, 9.372, 19.179], [0.789, 3.121, 19.329], [3.468, 2.216, 19.634], [-3.709, 8.876, 20.088], [-1.081, 7.924, 20.139]]}, "structure_relaxed_in_r2scan": {"lattice_angstrom": [[4.858, 2.805, 0.0], [-4.858, 8.415, 0.0], [-2.65, 1.345, 35.869]], "species": ["B", "Pd", "Pd", "Pd", "B", "B", "Pd", "Pd", "Pd", "B", "Pd", "Pd", "Pd", "Pd", "Pd", "Zn", "Zn", "Zn", "Zn", "Zn", "O", "O", "O", "O", "O", "O", "Zn", "Zn", "Zn", "Zn", "Zn", "Zn", "Zn", "O", "O", "O", "O", "O", "O", "Zn", "Zn", "Zn", "Zn", "Zn", "Zn", "O", "O", "O", "O", "O", "O", "Zn", "Zn", "Zn", "Zn", "Zn", "Zn", "O", "O", "O", "O", "O", "O", "Zn", "Zn", "Zn", "Zn", "Zn", "Zn", "O", "O", "O", "O", "O", "O", "Zn", "Zn", "Zn", "Zn", "Zn", "Zn", "O", "O", "O", "O", "O", "O", "Zn", "Zn", "Zn", "Zn", "Zn", "Zn", "O", "O", "O", "O", "O", "O", "Zn", "Zn", "Zn", "Zn", "Zn", "Zn", "O", "O", "O", "O", "O", "O", "Zn", "Zn", "Zn", "Zn", "Zn", "O", "O", "O", "O", "O", "O", "Zn", "B", "B", "Pd", "Pd", "Pd", "Pd", "Pd", "Pd", "Pd", "B", "Pd", "B", "B", "Pd", "Pd", "Pd", "Pd", "B", "Pd", "Pd", "Pd", "Pd", "B", "Pd", "Pd", "Pd", "B", "B", "Pd", "Pd", "Pd", "B", "Pd", "Pd", "Pd", "Pd"], "cartesian_positions_angstrom": [[-2.789, 8.904, -15.477], [3.465, 4.382, -15.275], [-0.633, 4.739, -15.171], [1.234, 2.528, -14.833], [1.508, 4.786, -14.57], [0.38, 8.785, -14.25], [-4.337, 8.139, -14.301], [-1.602, 9.202, -13.694], [-2.558, 6.1, -13.542], [-0.426, 2.311, -13.472], [0.056, 7.042, -13.179], [2.675, 6.161, -13.243], [0.541, 4.241, -12.791], [3.177, 3.404, -12.778], [0.998, 1.472, -12.329], [-1.584, 8.352, -11.085], [1.621, 8.315, -11.071], [-1.583, 2.791, -10.78], [-0.018, 5.721, -10.771], [-0.066, 11.12, -10.701], [0.013, 9.255, -10.235], [-1.702, 6.553, -10.223], [-3.167, 9.324, -10.155], [-0.013, 3.813, -10.07], [1.653, 6.546, -10.11], [3.334, 3.803, -9.912], [1.7, 2.954, -10.475], [0.01, 9.299, -8.242], [-1.653, 6.559, -8.242], [1.624, 6.564, -8.148], [-3.219, 9.32, -8.157], [-0.028, 3.776, -8.079], [3.273, 3.755, -7.953], [1.6, 2.788, -7.519], [0.04, 11.163, -7.517], [-0.023, 5.656, -7.527], [-1.601, 8.408, -7.538], [3.228, 5.642, -7.447], [-3.233, 5.625, -7.526], [-3.237, 5.621, -5.556], [-1.608, 8.409, -5.561], [-1.624, 2.824, -5.477], [-0.01, 5.635, -5.548], [0.023, -0.026, -5.533], [1.614, 2.795, -5.524], [-0.001, 9.337, -4.9], [1.629, 0.929, -4.908], [1.608, 6.56, -4.899], [-1.626, 6.551, -4.902], [3.251, 3.731, -4.918], [0.013, 3.76, -4.904], [0.0, 9.35, -2.929], [1.619, 0.935, -2.929], [1.619, 6.545, -2.929], [-1.619, 6.545, -2.929], [3.239, 3.74, -2.929], [0.0, 3.74, -2.929], [-3.239, 5.61, -2.296], [-1.619, 8.415, -2.296], [-1.619, 2.805, -2.296], [0.0, 5.61, -2.296], [0.0, 0.0, -2.296], [1.619, 2.805, -2.296], [-3.239, 5.61, -0.316], [-1.619, 8.415, -0.316], [-1.619, 2.805, -0.316], [0.0, 5.61, -0.316], [0.0, 0.0, -0.316], [1.619, 2.805, -0.316], [0.0, 9.35, 0.316], [1.619, 0.935, 0.316], [1.619, 6.545, 0.316], [-1.619, 6.545, 0.316], [3.239, 3.74, 0.316], [0.0, 3.74, 0.316], [0.0, 9.35, 2.296], [1.619, 0.935, 2.296], [1.619, 6.545, 2.296], [-1.619, 6.545, 2.296], [3.239, 3.74, 2.296], [0.0, 3.74, 2.296], [-3.239, 5.61, 2.929], [-1.619, 8.415, 2.929], [-1.619, 2.805, 2.929], [0.0, 5.61, 2.929], [0.0, 0.0, 2.929], [1.619, 2.805, 2.929], [-3.233, 5.604, 4.902], [-1.621, 8.408, 4.9], [-1.612, 2.809, 4.895], [0.002, 5.602, 4.895], [-0.003, -0.01, 4.898], [1.607, 2.805, 4.907], [0.003, 9.338, 5.532], [1.615, 0.93, 5.524], [1.621, 6.534, 5.542], [-1.611, 6.535, 5.541], [3.236, 3.744, 5.522], [-0.009, 3.745, 5.573], [3.234, 3.744, 7.482], [-0.01, 9.312, 7.502], [1.609, 6.517, 7.5], [-3.243, 9.326, 7.496], [-1.588, 6.539, 7.511], [-0.019, 3.768, 7.551], [0.017, 5.628, 8.24], [1.619, 2.802, 8.087], [-3.215, 5.581, 8.12], [-0.028, 11.2, 8.114], [-1.632, 8.399, 8.13], [3.218, 5.596, 8.208], [1.53, 2.709, 10.033], [-3.17, 5.707, 10.059], [0.063, 11.064, 10.062], [-1.567, 2.852, 10.153], [-1.649, 8.406, 10.148], [0.036, 3.758, 10.629], [1.561, 0.901, 10.626], [0.022, 9.238, 10.646], [-1.627, 6.566, 10.793], [3.175, 3.744, 10.784], [1.701, 6.599, 11.002], [-0.057, 5.633, 10.247], [3.27, 3.455, 12.119], [1.684, 6.874, 12.341], [0.428, 3.426, 12.781], [0.416, 0.425, 12.772], [0.275, 8.662, 12.881], [2.773, 1.687, 12.965], [-2.044, 7.103, 12.996], [0.46, 6.04, 13.811], [-1.863, 4.36, 13.855], [-3.758, 7.352, 14.135], [2.76, 4.279, 14.015], [-0.718, 7.732, 14.515], [0.665, 4.115, 14.743], [0.519, 2.029, 14.977], [-0.582, 10.631, 15.201], [-2.514, 8.513, 15.326], [1.168, 8.435, 15.499], [3.633, 4.359, 16.05], [-0.896, 6.47, 16.203], [1.78, 5.456, 16.276], [-0.51, 3.803, 16.648], [2.253, 2.826, 16.979], [-2.271, 4.969, 16.956], [-0.831, 9.06, 17.473], [0.101, 0.881, 17.523], [-3.02, 7.242, 17.906], [-2.725, 9.445, 18.245], [0.81, 5.047, 18.247], [1.069, 7.228, 18.26], [2.923, 5.033, 18.767], [-1.185, 5.376, 18.764], [0.314, 9.435, 19.181], [0.761, 3.152, 19.317], [3.407, 2.173, 19.625], [-3.768, 8.874, 20.077], [-1.098, 7.907, 20.101]]}}], "notes_on_the_results": {"notes": ["at electron barriers under 0.37 eV the Fermi level is inside r²SCAN's own conduction band, whose electrons may hold the barrier up", "the search could add or remove atoms at the chemical potentials given, as if from a reservoir, and the interface energy includes what that gained; had the two crystals been their only source, with pure elements left over, the same cells would give 1.25 J/m², or less if those elements reacted in turn"]}, "run_times": ["structure search with the learned potential PET-MAD, 2 runs (159 to 183 atoms): 867 to 879 s each on 16 vCPUs (AMD EPYC).", "r²SCAN relaxation in our DFT code, 2 runs (159 to 183 atoms): 194 to 288 s each on 16 vCPUs (Intel Xeon).", "r²SCAN single point in our DFT code (183 atoms): 755 s on 60 vCPUs (AMD EPYC).", "r²SCAN single point in our DFT code (159 atoms): 400 s on 16 vCPUs (Intel Xeon)."]}